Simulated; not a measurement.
{"material": "amorphous Si₆₁B₃₃H₆ at 2.066 g/cm³", "family": "covalent amorphous films", "design": {"base": "Si", "second": "H", "second_percent": 6, "third": "B", "third_percent": 33, "fourth": null, "fourth_percent": 0, "packing": 89}, "nominal_atomic_percent": {"B": 33.0, "H": 6.0, "Si": 61.0}, "method": "One cell of this glass, which learned potentials quenched from the melt and DFT then relaxed. One cell's values scatter about the glass's. Springs hindered gas molecules from forming while it was hot, and where there is Si they also hinder any O from bonding to C or H. The density is an input. So fast a quench leaves far more dangling bonds than a real film has, and the composition may really crystallise or unmix. VASP then calculated the cells in r²SCAN+rVV10 at one k-point, without spin. A cell counts as relaxed if no force is over 0.15 eV/Å. A learned potential proposes how the ions follow a strain or a field, and directions in which it slides are pinned. That can leave one cell's modulus a fifth too high. The moduli are Voigt's averages, an upper bound. Neighbours are counted within 0.4 Å of the sum of their covalent radii but not across four-membered rings, and their means are over the atoms other than hydrogen. The mean bond length averages each kind of bond's median, and leaves out bonds to hydrogen. The formation energy is from the elements' crystals and molecules, whose runs had their own cutoff and k-meshes, with no correction. The electrons' responses are plain r²SCAN's. The spectrum is of independent electrons on a finer mesh, with the empty bands raised by HSE06's shift. The index is at 633 nm, from ε∞ in a finite field, with that spectrum's dispersion. A defect's absorption can pull a cell's index below √ε∞.", "check_against_measurements": {"summary": "Against measurements on deposited films, at their measured densities, this method's mean error, and its root-mean-square error in a change, were: Young's modulus 15% high and 31% (9 cases, and 4 with no value); index 31% high and 76% (10 cases, and 7 with no value); dielectric constant κ 4% low and 23% (13 cases, and 1 with no value). Over amorphous materials of all sorts, they were 1% high and 2% for 50 bond lengths, and 1% high and 13% for 53 coordination numbers. The index did no better than predicting no change. No formation energy or thermal conductivity was compared.", "properties": {"Young's modulus": {"bar": "missed, with an error in a change of 31%, against a bar of 22% and 143% for predicting no change", "least_change_taken_as_resolved": "37%"}, "dielectric constant κ": {"bar": "missed, with an error in a change of 23%, against a bar of 15% and 40% for predicting no change", "least_change_taken_as_resolved": "27%"}, "mean bond length": {"bar": "missed, with an error in a change of 2.7% among films, against a bar of 2% and 22% for predicting no change", "least_change_taken_as_resolved": "4%"}, "mean coordination number": {"bar": "missed, with an error in a change of 13% (15% among films), against a bar of 10% and 69% for predicting no change", "least_change_taken_as_resolved": "17%"}}, "failed": {"refractive index": "an error in a change of 76%, against a bar of 3.5% and 18% for predicting no change"}}, "atoms_in_the_cell": {"B": 35, "H": 7, "Si": 64}, "density_g_per_cm3": 2.066, "youngs_modulus_gpa": 106.965, "mean_coordination": 4.444, "mean_bond_length_angstrom": 2.16, "formation_energy_ev_per_atom": 0.359, "pressure_gpa": -3.848, "bulk_modulus_gpa": 58.501, "shear_modulus_gpa": 44.746, "hse06_gap_between_levels_at_gamma_ev": 0.155, "failures": ["It gave no response to a field. Its gap in r²SCAN is under 0.25 eV, which is too narrow for a finite field."], "structure_from_the_learned_potential": {"cubic_cell_side_angstrom": 12.061, "positions_angstrom": {"B": [[7.922, 9.11, 5.707], [9.593, 5.134, 6.55], [8.202, 9.785, 7.277], [8.28, 0.493, 12.047], [4.453, 9.341, 1.375], [6.495, 8.203, 5.165], [9.748, 10.084, 8.246], [6.561, 1.027, 11.891], [7.06, 7.328, 11.292], [2.76, 5.586, 5.389], [9.623, 0.086, 6.277], [7.395, 5.777, 11.593], [5.433, 8.118, 9.081], [5.021, 7.829, 1.728], [7.316, 12.032, 10.66], [9.625, 6.628, 3.726], [1.505, 10.528, 6.753], [5.827, 6.987, 6.199], [8.27, 11.0, 5.857], [8.72, 11.422, 7.56], [6.15, 9.264, 1.62], [9.429, 6.06, 5.207], [1.797, 8.184, 9.259], [8.438, 10.844, 11.351], [6.81, 10.325, 10.581], [3.502, 8.503, 2.474], [8.433, 6.874, 2.496], [6.309, 6.411, 4.677], [6.437, 8.567, 10.363], [4.85, 8.452, 5.857], [8.524, 3.282, 10.348], [7.299, 4.317, 10.67], [5.196, 10.8, 1.574], [10.518, 11.375, 7.474], [3.66, 10.321, 2.406]], "H": [[1.547, 2.483, 6.485], [2.461, 7.997, 2.165], [1.53, 8.209, 10.434], [9.567, 1.254, 6.054], [10.637, 4.591, 6.828], [2.431, 4.481, 5.738], [2.739, 5.816, 4.205]], "Si": [[2.021, 2.274, 0.204], [8.971, 11.458, 1.634], [6.952, 10.738, 2.769], [5.449, 1.462, 7.735], [6.722, 9.663, 8.613], [3.235, 11.585, 10.157], [11.786, 1.951, 11.073], [0.352, 7.184, 8.206], [6.047, 4.854, 9.179], [10.771, 5.976, 11.724], [0.424, 11.617, 1.798], [10.07, 10.159, 10.302], [9.641, 8.199, 5.214], [8.37, 3.123, 4.25], [1.207, 8.996, 5.383], [4.741, 3.29, 3.438], [6.687, 6.802, 8.039], [3.679, 3.178, 10.793], [9.509, 2.168, 11.769], [8.296, 3.582, 6.609], [9.128, 2.545, 8.598], [11.216, 5.441, 4.448], [11.283, 9.339, 4.038], [11.84, 11.753, 10.134], [5.288, 11.412, 11.462], [2.485, 9.911, 8.475], [6.677, 11.713, 4.866], [3.782, 6.878, 6.621], [10.287, 11.331, 4.644], [10.993, 5.537, 9.384], [4.646, 9.641, 7.485], [8.754, 7.161, 0.506], [4.119, 5.469, 10.4], [0.363, 11.83, 7.82], [5.6, 0.78, 1.58], [10.558, 3.218, 3.316], [5.292, 6.323, 0.323], [1.251, 1.969, 7.86], [11.491, 3.119, 9.022], [10.683, 0.799, 2.851], [0.985, 6.616, 5.908], [10.782, 8.37, 11.893], [7.913, 5.012, 1.457], [6.629, 7.742, 3.08], [10.895, 9.829, 1.729], [5.975, 2.922, 11.569], [1.481, 0.004, 11.719], [4.859, 11.74, 6.288], [9.129, 6.422, 8.06], [3.405, 1.646, 9.023], [7.632, 0.68, 8.755], [2.757, 11.244, 5.335], [10.374, 8.324, 7.477], [9.988, 4.011, 1.146], [4.886, 5.032, 5.285], [6.539, 1.73, 3.652], [7.874, 5.436, 3.986], [7.418, 9.19, 0.122], [3.35, 1.733, 2.186], [2.43, 11.757, 3.046], [3.554, 7.237, 8.944], [5.712, 4.232, 1.475], [3.481, 9.037, 4.465], [5.952, 3.711, 7.07]]}}, "structure_relaxed_by_dft": {"cubic_cell_side_angstrom": 12.061, "positions_angstrom": {"B": [[7.854, 9.17, 5.682], [9.535, 5.252, 6.439], [8.13, 9.776, 7.337], [8.285, 0.488, 0.05], [4.329, 9.339, 1.329], [6.493, 8.194, 5.249], [9.711, 10.08, 8.234], [6.562, 1.004, 11.873], [6.969, 7.299, 11.339], [2.79, 5.573, 5.451], [9.535, 12.043, 6.123], [7.399, 5.748, 11.616], [5.378, 8.124, 9.159], [4.902, 7.804, 1.671], [7.355, 12.051, 10.632], [9.333, 6.934, 3.7], [1.514, 10.505, 6.75], [5.797, 6.986, 6.241], [8.158, 10.893, 5.912], [8.724, 11.397, 7.526], [6.01, 9.2, 1.523], [9.606, 6.157, 5.02], [1.791, 8.224, 9.31], [8.46, 10.833, 11.339], [6.861, 10.29, 10.604], [3.385, 8.488, 2.439], [8.29, 6.957, 2.432], [6.28, 6.455, 4.665], [6.347, 8.6, 10.449], [4.827, 8.464, 5.908], [8.58, 3.324, 10.36], [7.277, 4.301, 10.656], [5.127, 10.768, 1.592], [10.492, 11.37, 7.392], [3.572, 10.27, 2.437]], "H": [[1.542, 2.424, 6.432], [2.331, 7.954, 2.22], [1.554, 8.304, 10.497], [9.433, 1.167, 5.946], [10.7, 4.618, 6.624], [2.448, 4.482, 5.845], [2.668, 5.816, 4.271]], "Si": [[1.981, 2.324, 0.184], [8.852, 11.117, 1.448], [6.942, 10.478, 2.765], [5.52, 1.479, 7.707], [6.693, 9.601, 8.652], [3.277, 11.562, 10.13], [11.73, 1.885, 11.019], [0.332, 7.226, 8.28], [6.049, 4.875, 9.169], [10.866, 5.921, 11.747], [0.494, 11.68, 1.716], [10.08, 10.129, 10.278], [9.648, 8.395, 5.161], [8.402, 3.135, 4.255], [1.197, 8.951, 5.364], [4.755, 3.256, 3.451], [6.739, 6.803, 8.059], [3.677, 3.131, 10.771], [9.528, 2.199, 11.815], [8.304, 3.636, 6.585], [9.152, 2.609, 8.582], [11.307, 5.138, 5.103], [11.343, 9.437, 3.964], [11.877, 11.693, 10.129], [5.324, 11.407, 11.442], [2.496, 9.922, 8.477], [6.681, 11.657, 4.78], [3.794, 6.868, 6.677], [10.669, 11.563, 4.61], [11.046, 5.506, 9.398], [4.643, 9.731, 7.504], [8.727, 7.142, 0.458], [4.091, 5.415, 10.364], [0.34, 11.798, 7.811], [5.598, 0.746, 1.576], [10.643, 3.312, 3.431], [5.228, 6.274, 0.302], [1.28, 1.921, 7.82], [11.533, 3.084, 8.986], [11.09, 1.028, 2.978], [1.009, 6.608, 6.057], [10.778, 8.34, 11.873], [7.903, 5.009, 1.486], [6.523, 7.793, 3.015], [10.949, 9.901, 1.665], [5.973, 2.906, 11.561], [1.55, 0.032, 11.668], [4.904, 11.778, 6.256], [9.187, 6.431, 8.069], [3.45, 1.622, 8.981], [7.71, 0.7, 8.729], [2.78, 11.233, 5.346], [10.374, 8.355, 7.441], [10.024, 4.051, 1.223], [4.881, 5.019, 5.266], [6.606, 1.698, 3.604], [7.893, 5.473, 3.982], [7.449, 9.188, 0.171], [3.375, 1.721, 2.138], [2.445, 11.781, 3.066], [3.522, 7.218, 8.993], [5.718, 4.203, 1.473], [3.452, 9.044, 4.481], [5.966, 3.748, 7.068]]}}, "run_times": ["melt and quenches on learned NEPs in LAMMPS, and an anneal on PET-MAD-S 1.6, 6 runs (103 to 106 atoms): 4,582 to 8,943 s each on 4 vCPUs (AMD EPYC).", "r²SCAN+rVV10 relaxation in VASP, 6 runs (103 to 106 atoms): 464 to 913 s each on 16 vCPUs (AMD EPYC, Intel Xeon).", "r²SCAN response to a field in VASP, 2 runs (103 atoms): 1,219 to 1,309 s each on 16 vCPUs (AMD EPYC).", "r²SCAN+rVV10 force constants in VASP, 2 runs (103 atoms): 355 to 421 s each on 16 vCPUs (AMD EPYC).", "r²SCAN+rVV10 elastic constants in VASP, 6 runs (103 to 106 atoms): 536 to 1,253 s each on 16 vCPUs (AMD EPYC, Intel Xeon).", "HSE06 levels in VASP, 4 runs (103 to 106 atoms): 74 to 94 s each on 16 vCPUs (AMD EPYC).", "r²SCAN optical spectrum in VASP, 4 runs (103 to 106 atoms): 361 to 563 s each on 16 vCPUs (AMD EPYC, Intel Xeon).", "r²SCAN response to a field in VASP, with no result, 2 runs: 129 to 2,257 s each on 16 vCPUs (Intel Xeon)."]}